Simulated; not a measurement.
{"material": "amorphous Lu₀.₉Si₀.₁O₁.₅₅ on GaN", "family": "amorphous insulators on GaN and silicon carbide", "design": {"channel": "GaN", "host": "Lu", "guest": "Si", "share": 0.1, "nitrogen": 0}, "what": "one cell of amorphous Lu₀.₉Si₀.₁O₁.₅₅", "formula": "Lu36O62Si4", "method": "Quenched from the melt with the learned potential PET-MAD, which also gave the vibrations, and relaxed with its cell in r²SCAN (our DFT code). The gap with vibrations is from one snapshot, so its difference from the gap at rest is noisy. A gap is at Γ. It passes over one filled level for every 20 anions, and up to as many empty ones that are spread over fewer than ten atoms. The optical permittivity is from r²SCAN in VASP.", "check_against_measurements": {"summary": "Barriers for holes were compared with 18 photoemission values from three groups, mostly of simple oxides on GaN. A change of insulator within one group's values was 0.63 eV off, against 1.03 eV for predicting no change, but among the metal oxides alone it was hardly better than predicting no change. Barriers for electrons failed the same check (1.6 eV off, no better than no change), and oxynitrides, the interface's own dipole and the other properties are unchecked.", "properties": {"barrier for holes": {"bar": "missed, with an error in a change of 0.63 eV, where 0.5 was allowed and predicting no change gives 1.03", "least_change_taken_as_resolved": "0.65 eV"}}, "failed": {"barrier for electrons": "an error in a change of 1.63 eV, against a bar of 0.50 and 1.60 for predicting no change"}}, "known_limit": "Against 12 measured cases on GaN and SiC, ten of this method's conduction edges were within about 0.8 eV, as often high as low. MgO's was about 3 eV too low, and that of an oxide of Al and Ti 1.5 eV too high. So a change in the barrier for electrons between insulators was no better than predicting none.", "caveats": ["By our own rule, a cell is partly crystallised if its cations' strongest Bragg peak is over half a perfect crystal's. Glassy ones have 0.15 to 0.4 of it, and some lie between.", "The hybrid's gaps of these glasses can miss those of real films by about 2 eV either way. Silica's is 9.9 eV against a measured 8.9 (Afanas'ev and Stesmans, 2000), and MgO's barriers on GaN are 2.3 eV for holes and 0.1 for electrons, against a measured 1.2 and 2.8 (Supardan and colleagues, 2019)."], "quench_ps": 14.1, "partly_crystallised": false, "density_g_cm3": 8.711, "optical_permittivity_zz": 3.549, "gap_ev": {"r2scan": 3.985, "hse06": 5.163, "dielectric_dependent_pbe0": 6.196, "dielectric_dependent_pbe0_with_vibrations": 5.934}, "cations": {"Lu": {"anions_around": 6.25, "median_bond_angstrom": 2.244}, "Si": {"anions_around": 4.0, "median_bond_angstrom": 1.63}}, "largest_force_left_ev_angstrom": 0.036, "structure_from_learned_potential": {"lattice_angstrom": [[11.24, 0.0, 0.0], [0.0, 11.24, 0.0], [0.0, 0.0, 11.24]], "sites_fractional": [["Lu", 0.0412, 0.4524, 0.7798], ["O", 0.6124, 0.4897, 0.131], ["Lu", 0.6357, 0.8963, 0.6089], ["Si", 0.7599, 0.4197, 0.7052], ["Lu", 0.6326, 0.1702, 0.8103], ["O", 0.7655, 0.4705, 0.84], ["O", 0.1474, 0.7486, 0.4667], ["Lu", 0.4597, 0.1507, 0.0904], ["O", 0.5382, 0.7628, 0.2002], ["O", 0.45, 0.4332, 0.635], ["O", 0.3535, 0.5726, 0.1662], ["Lu", 0.3384, 0.7844, 0.1418], ["O", 0.5865, 0.0532, 0.9597], ["O", 0.4745, 0.1867, 0.7014], ["O", 0.315, 0.2351, 0.5566], ["Lu", 0.7543, 0.1007, 0.0818], ["Lu", 0.2495, 0.0418, 0.3006], ["Lu", 0.1436, 0.3066, 0.4958], ["Lu", 0.5071, 0.2891, 0.53], ["Lu", 0.6904, 0.6557, 0.8509], ["O", 0.9512, 0.571, 0.3285], ["Lu", 0.9966, 0.2828, 0.2281], ["O", 0.6988, 0.5166, 0.6183], ["O", 0.6705, 0.977, 0.2048], ["Lu", 0.8167, 0.5688, 0.1992], ["O", 0.1807, 0.4253, 0.6587], ["O", 0.235, 0.993, 0.4922], ["O", 0.3655, 0.3127, 0.1144], ["Si", 0.0866, 0.1483, 0.7481], ["Lu", 0.0495, 0.9701, 0.5204], ["O", 0.0303, 0.9349, 0.3247], ["Lu", 0.6582, 0.3433, 0.2847], ["Lu", 0.7019, 0.8161, 0.1076], ["Lu", 0.0344, 0.7373, 0.3091], ["O", 0.1919, 0.0472, 0.7568], ["Si", 0.5126, 0.9329, 0.9354], ["O", 0.3162, 0.1319, 0.9595], ["Lu", 0.3459, 0.0621, 0.6377], ["Lu", 0.7159, 0.3677, 0.0037], ["O", 0.7075, 0.2889, 0.6791], ["Lu", 0.0186, 0.9913, 0.1174], ["O", 0.5889, 0.7365, 0.7001], ["O", 0.6804, 0.2466, 0.4441], ["Lu", 0.1871, 0.5619, 0.0441], ["O", 0.7063, 0.5312, 0.3511], ["O", 0.8354, 0.3817, 0.1648], ["O", 0.0684, 0.1663, 0.085], ["O", 0.8679, 0.7008, 0.5533], ["Lu", 0.328, 0.8137, 0.4875], ["Lu", 0.2924, 0.3909, 0.2724], ["O", 0.7906, 0.6605, 0.0245], ["O", 0.5164, 0.5844, 0.8814], ["O", 0.5446, 0.3186, 0.9199], ["O", 0.4653, 0.9435, 0.5427], ["O", 0.8365, 0.9332, 0.015], ["Lu", 0.8524, 0.5247, 0.4785], ["O", 0.6781, 0.8908, 0.4317], ["O", 0.4809, 0.3963, 0.3559], ["O", 0.4619, 0.6787, 0.4357], ["Lu", 0.8828, 0.9544, 0.8234], ["Lu", 0.1958, 0.5896, 0.5647], ["O", 0.4238, 0.9252, 0.8189], ["O", 0.3422, 0.682, 0.6474], ["O", 0.0956, 0.707, 0.1336], ["O", 0.0603, 0.1661, 0.6041], ["O", 0.1775, 0.2295, 0.3223], ["O", 0.992, 0.8681, 0.6691], ["O", 0.8662, 0.7401, 0.7979], ["Lu", 0.5202, 0.5885, 0.2801], ["O", 0.9483, 0.3258, 0.424], ["Lu", 0.242, 0.957, 0.9368], ["Lu", 0.8243, 0.9589, 0.3335], ["O", 0.7775, 0.2109, 0.9319], ["Lu", 0.5285, 0.9292, 0.3222], ["O", 0.2058, 0.4727, 0.42], ["Lu", 0.2028, 0.2714, 0.0077], ["O", 0.5979, 0.8161, 0.935], ["O", 0.2849, 0.7412, 0.9573], ["O", 0.8848, 0.1093, 0.2187], ["Lu", 0.4548, 0.4571, 0.0106], ["O", 0.8509, 0.7811, 0.2325], ["O", 0.4243, 0.9305, 0.0491], ["Lu", 0.3347, 0.3382, 0.7452], ["O", 0.1367, 0.4066, 0.1441], ["O", 0.0445, 0.626, 0.6837], ["O", 0.8773, 0.0427, 0.4935], ["O", 0.7166, 0.0066, 0.7368], ["Si", 0.9441, 0.7313, 0.6705], ["O", 0.6305, 0.2334, 0.138], ["O", 0.206, 0.9514, 0.1311], ["Lu", 0.4112, 0.7234, 0.8178], ["O", 0.4279, 0.0906, 0.2704], ["O", 0.1329, 0.2693, 0.8171], ["Lu", 0.9692, 0.7306, 0.9808], ["O", 0.8976, 0.4084, 0.6541], ["O", 0.282, 0.4397, 0.9127], ["O", 0.0371, 0.5627, 0.9308], ["Lu", 0.5235, 0.5969, 0.5893], ["O", 0.0518, 0.901, 0.9407], ["O", 0.3417, 0.8653, 0.3115], ["Lu", 0.8453, 0.2169, 0.5417], ["O", 0.9602, 0.1149, 0.7994]]}, "structure_after_r2scan": {"lattice_angstrom": [[11.087, 0.225, -0.316], [0.225, 11.209, -0.28], [-0.316, -0.28, 11.376]], "sites_fractional": [["Lu", 0.0635, 0.45, 0.7785], ["O", 0.6151, 0.4969, 0.1313], ["Lu", 0.6495, 0.8671, 0.6029], ["Si", 0.7686, 0.4042, 0.714], ["Lu", 0.6298, 0.1606, 0.8032], ["O", 0.765, 0.455, 0.8496], ["O", 0.1408, 0.7584, 0.4739], ["Lu", 0.4586, 0.1426, 0.1011], ["O", 0.5418, 0.7614, 0.199], ["O", 0.4629, 0.4256, 0.6095], ["O", 0.3519, 0.5779, 0.1689], ["Lu", 0.3355, 0.7973, 0.1403], ["O", 0.5799, 0.0497, 0.9522], ["O", 0.463, 0.2036, 0.7003], ["O", 0.3302, 0.1974, 0.4972], ["Lu", 0.7515, 0.0938, 0.0804], ["Lu", 0.2635, 0.059, 0.3286], ["Lu", 0.1618, 0.3085, 0.4949], ["Lu", 0.5071, 0.2722, 0.5092], ["Lu", 0.686, 0.6402, 0.8497], ["O", 0.9514, 0.5821, 0.347], ["Lu", 0.9974, 0.2866, 0.2271], ["O", 0.7126, 0.5103, 0.6327], ["O", 0.6653, 0.9823, 0.1988], ["Lu", 0.8117, 0.5746, 0.2105], ["O", 0.205, 0.4284, 0.6628], ["O", 0.2338, 0.9848, 0.5013], ["O", 0.3686, 0.3153, 0.1146], ["Si", 0.0782, 0.1522, 0.7389], ["Lu", 0.056, 0.946, 0.5292], ["O", 0.0287, 0.9326, 0.3239], ["Lu", 0.6681, 0.3423, 0.2885], ["Lu", 0.697, 0.8138, 0.1047], ["Lu", 0.0349, 0.7407, 0.3046], ["O", 0.1806, 0.0436, 0.7566], ["Si", 0.5052, 0.929, 0.9343], ["O", 0.3106, 0.1286, 0.9682], ["Lu", 0.3433, 0.066, 0.6427], ["Lu", 0.7196, 0.3605, 0.0053], ["O", 0.7096, 0.2766, 0.6806], ["Lu", 0.0276, 0.9974, 0.1245], ["O", 0.5801, 0.723, 0.7071], ["O", 0.6903, 0.243, 0.4391], ["Lu", 0.1829, 0.5681, 0.0435], ["O", 0.7095, 0.5293, 0.3592], ["O", 0.8363, 0.387, 0.1671], ["O", 0.0604, 0.1728, 0.0806], ["O", 0.8106, 0.7202, 0.5662], ["Lu", 0.3377, 0.812, 0.4901], ["Lu", 0.2914, 0.398, 0.2696], ["O", 0.79, 0.6552, 0.0267], ["O", 0.4962, 0.5574, 0.8612], ["O", 0.5402, 0.3246, 0.9098], ["O", 0.4661, 0.936, 0.5682], ["O", 0.8344, 0.9218, 0.017], ["Lu", 0.8629, 0.5227, 0.4912], ["O", 0.6812, 0.9201, 0.4341], ["O", 0.4873, 0.4017, 0.3494], ["O", 0.4926, 0.6962, 0.4395], ["Lu", 0.8843, 0.9639, 0.823], ["Lu", 0.1824, 0.5934, 0.5632], ["O", 0.4061, 0.9215, 0.8222], ["O", 0.341, 0.6743, 0.6348], ["O", 0.0935, 0.7211, 0.1313], ["O", 0.0834, 0.1818, 0.6004], ["O", 0.177, 0.2415, 0.3115], ["O", 0.9828, 0.8553, 0.6762], ["O", 0.8531, 0.739, 0.8012], ["Lu", 0.5236, 0.5942, 0.2823], ["O", 0.9531, 0.3368, 0.4327], ["Lu", 0.2361, 0.9593, 0.9344], ["Lu", 0.8266, 0.9711, 0.3321], ["O", 0.7777, 0.1938, 0.9318], ["Lu", 0.5345, 0.928, 0.3175], ["O", 0.214, 0.4764, 0.4232], ["Lu", 0.1951, 0.2728, 0.0059], ["O", 0.5849, 0.8029, 0.9334], ["O", 0.2852, 0.7451, 0.9555], ["O", 0.8859, 0.1174, 0.2209], ["Lu", 0.4524, 0.4565, 0.025], ["O", 0.8433, 0.7801, 0.2397], ["O", 0.4298, 0.9333, 0.0532], ["Lu", 0.3963, 0.3808, 0.7671], ["O", 0.1321, 0.4184, 0.1404], ["O", 0.0043, 0.609, 0.6479], ["O", 0.8939, 0.0417, 0.4946], ["O", 0.7083, 0.9908, 0.7362], ["Si", 0.9145, 0.7296, 0.6708], ["O", 0.629, 0.2382, 0.1312], ["O", 0.2148, 0.9643, 0.139], ["Lu", 0.4056, 0.7187, 0.8112], ["O", 0.4375, 0.0964, 0.2803], ["O", 0.1055, 0.2673, 0.8282], ["Lu", 0.9577, 0.7415, 0.9814], ["O", 0.907, 0.3866, 0.6711], ["O", 0.2725, 0.4405, 0.9184], ["O", 0.0403, 0.581, 0.9142], ["Lu", 0.5344, 0.587, 0.5799], ["O", 0.0469, 0.9122, 0.9423], ["O", 0.346, 0.8692, 0.3184], ["Lu", 0.8613, 0.2163, 0.5483], ["O", 0.9413, 0.1138, 0.745]]}, "run_times": ["r²SCAN and HSE06 on the channel's crystal in our DFT code (4 atoms): 11 s on 16 vCPUs (Intel Xeon).", "melt, quench and vibrations of the glass with PET-MAD, 6 runs (102 atoms): 2,100 to 2,197 s each on 4 vCPUs (AMD EPYC).", "r²SCAN relaxation of the glass in our DFT code, 6 runs (102 atoms): 210 to 1,377 s each on 16 vCPUs (AMD EPYC, Intel Xeon).", "levels of the glass in our DFT code, once with HSE06 and twice with dielectric-dependent PBE0, 6 runs (102 atoms): 785 to 1,165 s each on 16 vCPUs (AMD EPYC, Intel Xeon).", "melt and quench of the insulator on the channel with PET-MAD, 10 runs (279 atoms): 809 to 3,056 s each on 16 vCPUs (AMD EPYC, Intel Xeon).", "r²SCAN relaxation of the stack in our DFT code, 10 runs (369 atoms): 458 to 1,042 s each on 16 vCPUs (Intel Xeon)."]}